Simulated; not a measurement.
{"formula": "Ca2AgSbO6", "space_group": "P2_1/m", "property": "infrared spectrum", "method": {"name": "r²SCAN, from the harmonic vibrations at Γ and the Born charges", "program": "dft", "known_error": "In our tests of r²SCAN on 200 measured infrared and Raman lines of 41 crystals, half of the frequencies were within 1.6% and nine in ten within 7%, soft ones worst, but no intensity was compared with a measurement."}, "notes": ["By symmetry, the optical modes are 14Ag + 10Bg, seen in Raman spectra alone; and 15Au + 18Bu, seen in infrared spectra alone.", "Only a few kinds of bond are examined in naming a mode's motion, so it may also stretch others.", "The lines are at their harmonic, transverse frequencies. Stability away from Γ wasn't calculated. Intensities are areas, averaged over directions and for a mole of the formula as it's written. A relative one has the largest as 100, and is null where symmetry forbids the line. Brackets give the direction of the field that is absorbed. Only the main shares of the kinetic energy are given.", "The values leave out spin–orbit coupling.", "The remaining notes are on the crystal's structure and ground state.", "In our tests on oxides and fluorides of Cu or Ag that is beyond divalent, the gap in r²SCAN was typically 45 to 65% narrower than HSE06's, which may itself be too wide."], "caution": "Some of these results are doubtful; see the notes after them.", "values": {"infrared_active_lines": 33, "strongest_line_cm-1": 612, "its_intensity_km_per_mol": 1016, "total_intensity_km_per_mol": 7240, "highest_polar_longitudinal_frequency_cm-1": 707, "lines": [{"frequency_cm-1": 106, "symmetry": "Au (∥ b)", "relative_intensity": 0, "raman_active": false, "kinetic_energy": "Ag 45%, Sb 33%, O 22%"}, {"frequency_cm-1": 113, "symmetry": "Bu (⊥ b)", "relative_intensity": 2, "raman_active": false, "kinetic_energy": "Ag 52%, Sb 25%"}, {"frequency_cm-1": 124, "symmetry": "Au (∥ b)", "relative_intensity": 0, "raman_active": false, "kinetic_energy": "Ag 52%, Ca 25%"}, {"frequency_cm-1": 130, "symmetry": "Au (∥ b)", "relative_intensity": 0, "raman_active": false, "kinetic_energy": "Ag 42%, Sb 30%, O 20%"}, {"frequency_cm-1": 139, "symmetry": "Bu (⊥ b)", "relative_intensity": 2, "raman_active": false, "kinetic_energy": "Ca 47%, O 18%, Sb 18%"}, {"frequency_cm-1": 149, "symmetry": "Au (∥ b)", "relative_intensity": 4, "raman_active": false, "kinetic_energy": "Sb 39%, Ag 25%, Ca 19%"}, {"frequency_cm-1": 150, "symmetry": "Ag", "relative_intensity": null, "raman_active": true, "kinetic_energy": "Ca 85%, O 15%"}, {"frequency_cm-1": 173, "symmetry": "Bu (⊥ b)", "relative_intensity": 2, "raman_active": false, "kinetic_energy": "Ca 51%, Ag 34%"}, {"frequency_cm-1": 176, "symmetry": "Ag", "relative_intensity": null, "raman_active": true, "kinetic_energy": "Ca 80%, O 20%"}, {"frequency_cm-1": 182, "symmetry": "Au (∥ b)", "relative_intensity": 0, "raman_active": false, "kinetic_energy": "Ca 44%, Sb 31%, Ag 18%"}, {"frequency_cm-1": 193, "symmetry": "Au (∥ b)", "relative_intensity": 12, "raman_active": false, "kinetic_energy": "Ca 67%"}, {"frequency_cm-1": 201, "symmetry": "Bg", "relative_intensity": null, "raman_active": true, "kinetic_energy": "Ca 85%"}, {"frequency_cm-1": 203, "symmetry": "Ag", "relative_intensity": null, "raman_active": true, "kinetic_energy": "O 61%, Ca 39%"}, {"frequency_cm-1": 204, "symmetry": "Bu (⊥ b)", "relative_intensity": 5, "raman_active": false, "kinetic_energy": "Ca 58%, Sb 17%"}, {"frequency_cm-1": 216, "symmetry": "Au (∥ b)", "relative_intensity": 6, "raman_active": false, "kinetic_energy": "O 50%, Ag 27%, Sb 18%"}, {"frequency_cm-1": 224, "symmetry": "Bg", "relative_intensity": null, "raman_active": true, "kinetic_energy": "Ca 77%, O 23%"}, {"frequency_cm-1": 231, "symmetry": "Ag", "relative_intensity": null, "raman_active": true, "kinetic_energy": "Ca 65%, O 35%"}, {"frequency_cm-1": 231, "symmetry": "Bu (⊥ b)", "relative_intensity": 21, "raman_active": false, "kinetic_energy": "O 32%, Ca 25%, Ag 23%"}, {"frequency_cm-1": 232, "symmetry": "Bg", "relative_intensity": null, "raman_active": true, "kinetic_energy": "O 92%"}, {"frequency_cm-1": 236, "symmetry": "Bu (⊥ b)", "relative_intensity": 36, "raman_active": false, "kinetic_energy": "O 34%, Ca 32%, Sb 17%"}, {"frequency_cm-1": 249, "symmetry": "Ag", "relative_intensity": null, "raman_active": true, "kinetic_energy": "Ca 70%, O 30%"}, {"frequency_cm-1": 252, "symmetry": "Bu (⊥ b)", "relative_intensity": 5, "raman_active": false, "kinetic_energy": "Ag 35%, Sb 34%, O 24%"}, {"frequency_cm-1": 270, "symmetry": "Au (∥ b)", "relative_intensity": 22, "raman_active": false, "kinetic_energy": "Sb 48%, O 42%"}, {"frequency_cm-1": 286, "symmetry": "Ag", "relative_intensity": null, "raman_active": true, "kinetic_energy": "O 82%, Ca 18%"}, {"frequency_cm-1": 287, "symmetry": "Bg", "relative_intensity": null, "raman_active": true, "kinetic_energy": "O 93%"}, {"frequency_cm-1": 288, "symmetry": "Au (∥ b)", "relative_intensity": 53, "raman_active": false, "kinetic_energy": "O 67%, Ag 18%"}, {"frequency_cm-1": 294, "symmetry": "Ag", "relative_intensity": null, "raman_active": true, "kinetic_energy": "O 87%"}, {"frequency_cm-1": 297, "symmetry": "Bu (⊥ b)", "relative_intensity": 20, "raman_active": false, "kinetic_energy": "Ca 38%, O 24%, Sb 23%"}, {"frequency_cm-1": 299, "symmetry": "Bu (⊥ b)", "relative_intensity": 49, "raman_active": false, "kinetic_energy": "Ca 50%, O 35%"}, {"frequency_cm-1": 322, "symmetry": "Au (∥ b)", "relative_intensity": 23, "raman_active": false, "kinetic_energy": "O 81%"}, {"frequency_cm-1": 324, "symmetry": "Bg", "relative_intensity": null, "raman_active": true, "kinetic_energy": "O 79%, Ca 21%"}, {"frequency_cm-1": 327, "symmetry": "Ag", "relative_intensity": null, "raman_active": true, "kinetic_energy": "O 91%"}, {"frequency_cm-1": 331, "symmetry": "Bu (⊥ b)", "relative_intensity": 7, "raman_active": false, "kinetic_energy": "O 80%"}, {"frequency_cm-1": 348, "symmetry": "Ag", "relative_intensity": null, "raman_active": true, "kinetic_energy": "O 82%, Ca 18%"}, {"frequency_cm-1": 361, "symmetry": "Bu (⊥ b)", "relative_intensity": 88, "raman_active": false, "kinetic_energy": "O 86%"}, {"frequency_cm-1": 368, "symmetry": "Bu (⊥ b)", "relative_intensity": 49, "raman_active": false, "kinetic_energy": "O 83%"}, {"frequency_cm-1": 395, "symmetry": "Bu (⊥ b)", "relative_intensity": 4, "raman_active": false, "kinetic_energy": "O 92%"}, {"frequency_cm-1": 417, "symmetry": "Ag", "relative_intensity": null, "raman_active": true, "kinetic_energy": "O 99%"}, {"frequency_cm-1": 441, "symmetry": "Bg", "relative_intensity": null, "raman_active": true, "kinetic_energy": "O 100%"}, {"frequency_cm-1": 446, "symmetry": "Bu (⊥ b)", "relative_intensity": 0, "raman_active": false, "kinetic_energy": "O 77%, Ag 21%"}, {"frequency_cm-1": 451, "symmetry": "Ag", "relative_intensity": null, "raman_active": true, "kinetic_energy": "O 99%"}, {"frequency_cm-1": 453, "symmetry": "Bu (⊥ b)", "relative_intensity": 34, "raman_active": false, "kinetic_energy": "O 67%, Sb 27%"}, {"frequency_cm-1": 462, "symmetry": "Au (∥ b)", "relative_intensity": 13, "raman_active": false, "kinetic_energy": "O 85%"}, {"frequency_cm-1": 472, "symmetry": "Ag", "relative_intensity": null, "raman_active": true, "kinetic_energy": "O 99%"}, {"frequency_cm-1": 498, "symmetry": "Bu (⊥ b)", "relative_intensity": 8, "raman_active": false, "kinetic_energy": "O 87%"}, {"frequency_cm-1": 547, "symmetry": "Bg", "relative_intensity": null, "raman_active": true, "kinetic_energy": "O 100%", "motion": "stretches Sb–O"}, {"frequency_cm-1": 564, "symmetry": "Ag", "relative_intensity": null, "raman_active": true, "kinetic_energy": "O 100%", "motion": "stretches Sb–O and Ag–O"}, {"frequency_cm-1": 580, "symmetry": "Bg", "relative_intensity": null, "raman_active": true, "kinetic_energy": "O 100%", "motion": "stretches Sb–O and Ag–O"}, {"frequency_cm-1": 598, "symmetry": "Au (∥ b)", "relative_intensity": 5, "raman_active": false, "kinetic_energy": "O 89%", "motion": "stretches Sb–O and Ag–O"}, {"frequency_cm-1": 612, "symmetry": "Bu (⊥ b)", "relative_intensity": 100, "raman_active": false, "kinetic_energy": "O 89%", "motion": "stretches Ag–O and Sb–O"}, {"frequency_cm-1": 619, "symmetry": "Au (∥ b)", "relative_intensity": 21, "raman_active": false, "kinetic_energy": "O 90%", "motion": "stretches Sb–O"}, {"frequency_cm-1": 625, "symmetry": "Bg", "relative_intensity": null, "raman_active": true, "kinetic_energy": "O 99%", "motion": "stretches Ag–O"}, {"frequency_cm-1": 653, "symmetry": "Au (∥ b)", "relative_intensity": 69, "raman_active": false, "kinetic_energy": "O 89%", "motion": "stretches Ag–O"}, {"frequency_cm-1": 660, "symmetry": "Bu (⊥ b)", "relative_intensity": 38, "raman_active": false, "kinetic_energy": "O 90%", "motion": "stretches Sb–O"}, {"frequency_cm-1": 674, "symmetry": "Ag", "relative_intensity": null, "raman_active": true, "kinetic_energy": "O 100%", "motion": "stretches Sb–O"}, {"frequency_cm-1": 676, "symmetry": "Au (∥ b)", "relative_intensity": 14, "raman_active": false, "kinetic_energy": "O 94%", "motion": "stretches Sb–O"}, {"frequency_cm-1": 726, "symmetry": "Bg", "relative_intensity": null, "raman_active": true, "kinetic_energy": "O 99%", "motion": "stretches Sb–O"}]}, "structure": {"cell": {"a": 5.706, "b": 7.594, "c": 6.05, "beta": 102.91}, "sites": [["Ag", "2a", 0, 0, 0], ["Ca", "2e", 0.0303, 0.25, 0.5776], ["Ca", "2e", 0.5439, 0.25, 0.0445], ["Sb", "2d", 0.5, 0, 0.5], ["O", "2e", 0.5933, 0.25, 0.4437], ["O", "2e", 0.9034, 0.25, 0.9299], ["O", "4f", 0.157, 0.0415, 0.3294], ["O", "4f", 0.3776, 0.0536, 0.7668]], "relaxed_in": "r²SCAN", "starting_structure": "a calculated one from the Materials Project"}, "ground_state": {"method": "r²SCAN", "program": "dft", "energy_above_hull_meV_per_atom": 51, "magnetic_order": "none"}, "notes_on_the_results": {"notes": ["The second strongest line, at 361 cm⁻¹, is 88% as strong as the strongest, so a small error could make them change places.", "The Born charges, as means over directions and each element's atoms, are 2.26 for Ag, 2.51 for Ca, 5.04 for Sb and −2.05 for O. A line's dipole needn't follow from the mean Born charges, since their principal values run from 0.89 to 3.57 for Ag, from 1.92 to 3.03 for Ca, from 3.16 to 6.80 for Sb and from −3.16 to −0.23 for O."]}, "run_times": {"this_property": ["r²SCAN DFPT Γ-point phonons, permittivity and Born charges with their ground state (20 atoms, 90 k-points, further k-points of its own for the field's response): 2.4 min on 16 vCPUs (Intel Xeon)."]}}